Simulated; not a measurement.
{"formula": "Ag3Zn12Ga", "space_group": "P4/mmm", "property": "orbital make-up of the electronic states", "method": {"name": "r²SCAN, with Löwdin's projections of the states", "program": "our DFT code", "known_error": "In our tests on 61 crystals, our DFT code and VASP agreed within 0.05 eV on a centre and 1 point on a share nine times in ten, but another choice of orbitals often changes a share by 10 to 60% of itself, and typically moves a centre by 0.1 eV, or by 0.3 for an early metal's d and 0.7 for a metal's p."}, "notes": ["Our DFT code projects the states on free atoms' orbitals, made orthogonal by Löwdin's method, and our own script averages over energy, so counts and shares are approximate.", "A shell's centre is the mean energy of the middle 80% of its filled states, over all its element's atoms, and its marks are the means around their 10% and 90% points. Its count includes its share of the bonds, so a formally empty shell has one too.", "In our tests against measurement (in arXiv:1505.05245 and arXiv:2007.11150), r²SCAN put the d states of Zn and Cd 1.6 to 3.2 eV too high.", "Energies are from the Fermi level, and states are counted down to −12 eV, or −17 for Zn 3d, Ga 4s and Ga 4p. A shell may have gaps between its marks, so its centre is a mean and needn't be a level. Weight in a distant band can pull a mark far out, and the centre too.", "Densities of states are of both spins, and are converged to about 5%, except beside narrow peaks and in dips. Those at the Fermi level are averaged over about 0.1 eV, so beside a steep edge they take in its tail."], "caution": "Some of these results are doubtful; see the notes after them.", "structure": {"cell": {"a": 3.889, "c": 15.785}, "sites": [["Ag", "1a", 0, 0, 0], ["Ag", "2g", 0, 0, 0.2491], ["Zn", "1c", 0.5, 0.5, 0], ["Zn", "1d", 0.5, 0.5, 0.5], ["Zn", "2h", 0.5, 0.5, 0.2478], ["Zn", "4i", 0, 0.5, 0.1241], ["Zn", "4i", 0, 0.5, 0.3752], ["Ga", "1b", 0, 0, 0.5]], "relaxed_in": "r²SCAN", "starting_structure": "a calculated one from the Alexandria database"}, "values": {"filled_shells": {"Ag 4d": {"electrons_per_atom": 9.8, "centre_eV": -5.72, "lower_mark_eV": -7.3, "upper_mark_eV": -4.8}, "Zn 3d": {"electrons_per_atom": 10.0, "centre_eV": -7.95, "lower_mark_eV": -8.5, "upper_mark_eV": -7.3}, "Ga 4s": {"electrons_per_atom": 1.7, "centre_eV": -6.59, "lower_mark_eV": -10.3, "upper_mark_eV": -1.7}, "Ga 4p": {"electrons_per_atom": 3.4, "centre_eV": -4.1, "lower_mark_eV": -8.6, "upper_mark_eV": -0.8}}, "states_at_the_fermi_level_per_eV_per_atom": 0.3, "mean_states_per_eV_per_atom_in_ranges_from_the_fermi_level": {"−1.5 to 0 eV": 0.26, "−0.3 to 0 eV": 0.31, "0 to 0.3 eV": 0.28, "0 to 1.5 eV": 0.28}, "shares_at_the_fermi_level_percent": {"Ga 4p": 7, "Ag 4d": 4, "Zn 3d": 2, "Ga 4s": 2, "the rest": 85}, "states_at_the_fermi_level_per_eV_per_atom_of_its_element": {"Ag 4d": 0.057, "Zn 3d": 0.009, "Ga 4s": 0.097, "Ga 4p": 0.35}}, "ground_state": {"method": "r²SCAN", "program": "our DFT code", "energy_above_hull_meV_per_atom": 60, "magnetic_order": "none"}, "notes_on_the_results": {"notes": ["Within 1.5 eV of the Fermi level the density of states, per eV and atom and averaged over about 0.1 eV, is highest (0.32) at −0.15 eV. Within 1.5 eV of the Fermi level it is lowest (0.20) at −0.95 eV.", "The rest of the states lies in shells that aren't named, such as most elements' outer s, or in no orbital, as between the atoms. At the Fermi level it is so large that the named shells are a poor description. Most metals' empty p shells aren't projected on, so their neighbours' counts and shares take in part of that weight."]}, "run_times": {"this_property": ["Our DFT code, r²SCAN single point with density of states (16 atoms, 243 k-points, 1,445-point k-mesh for the density of states): 17 s on 16 vCPUs (AMD EPYC)."]}}